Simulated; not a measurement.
{"fragment": "Al(CH3)2Cp", "formula": "AlC7H11", "abbreviations": {"Cp": "cyclopentadienyl, C5H5"}, "face": "D0₂₃-ZrAl₃(110)", "about": "Part of a network of reactions for the thermal atomic layer deposition of ZrAl3 on itself. The slab was cut from the crystal at rev-vdW-DF2's lattice (a = 4.007, c = 17.296 Å), and is 8.6 Å thick, with its lowest 57% of atoms held and Al outermost. In rev-vdW-DF2 it had the lowest surface energy of 26 endings of 5 low-index faces that aren't polar, each in its smallest cell, at chemical potentials midway between those of the film's equilibria with its two neighbouring solids. In rev-vdW-DF2's tests of this slab with Cl, CO and an adatom, a finer k-mesh than the energies' moved an energy of adsorption by up to 0.03 eV (1.9%), a wider cell (where the site was the same) by 0.01 eV (0.7%), and more held layers by 0.05 eV (3.6%), where the percentages are of those energies' mean size. The film is taken to be this form of the crystal, though it may grow in another, or be amorphous.", "method": "Plane-wave PAW DFT. rev-vdW-DF2 made the structures and vibrations, from starts that learned potentials proposed, and r²SCAN+rVV10, optB88-vdW and RPBE are single points on those structures. optB88-vdW is close kin to rev-vdW-DF2, so their agreement shows little, and RPBE has no dispersion, so it binds large fragments too weakly. A star marks what is adsorbed. Each fragment is alone in its cell on a clean face, where a film that grows is crowded and rough. Energies are electronic, with no zero-point energy unless they say so. The slab is Al66Zr18, with its lowest 48 atoms held, in a cell of 1.47 nm² by 25 Å, with a dipole correction. Its k-mesh is 2×2 shifted for structures and 3×3 shifted for energies, which are extrapolated from a Gaussian smearing of 0.2 eV. Each energy had a search for lower electronic states. rev-vdW-DF2's also tested for a magnet, and the other methods have spin only where it found one. Free molecules and solids were relaxed in rev-vdW-DF2 too, in cells and meshes of their own, and each method has one cutoff for them and the slab. Atoms count as bonded within 1.22 times the sum of their covalent radii plus 0.1 Å, and hollows of different stacking aren't told apart. Wavenumbers are with the slab held still, so by the reduced mass the stretch of a bond to one of its atoms is too low, by up to about half where that atom is much the lighter.", "search": "The learned potential PET-MAD relaxed 112 starts, which were made by docking it at random sites. It then tried 96 changes to the lowest. Another learned potential relaxed 144 more starts. DFT relaxed 5 of the proposed structures. Its state came from none of those searches' starts, but from a second search or a saddle's descent.", "known_errors": ["Against 9 binding energies of H, O and small molecules on Ru, Rh and Ir, derived from measurements, the mean absolute error was 0.33 eV (29% of the mean size) in rev-vdW-DF2, 0.49 (43%) in r²SCAN+rVV10, 0.33 (29%) in optB88-vdW and 0.29 (25%) in RPBE. In rev-vdW-DF2, all of them were too strong. RPBE's error is mostly that of NH₃ and two alkanes, which it binds too weakly or not at all. In rev-vdW-DF2, 7 differences between them of over 0.2 eV (0.61 on average) were 25% off, and 100% had the right sign. So rev-vdW-DF2 missed our pass mark (0.2 eV and 25%, with differences under 50% off and 85% right in sign). Trends between faces are barely tested. No measured case had a halogen, a precursor or a large ligand, or was on Mo or a compound.", "In all 26 whole reactions that were checked against tabulated enthalpies (of metal halides, carbonyls and RuO₄), all four methods put the way from the gaseous precursor to the film too far uphill, by a mean 1.6 to 1.9 eV a molecule (47% to 57% of the mean size). Their spread doesn't show this error, and how it's shared among the steps is unknown.", "A random 75 early fragments were searched again, about three times as hard and from another seed. In rev-vdW-DF2 that found a state over 0.1 eV lower (3% of a mean formation energy) in 6 of them, by at most 0.8 eV. The larger ones among them had had about 50 to 65 starts on PET-MAD, where later ones have 112."], "first_starts_that_became_something_else_on_PET-MAD": {"Al(CH3)(Cp)* + CH3*": 5, "Al(CH3)2* + (Cp)*": 2, "Al(cyclo[CH3CHCHCHCHCH])(CH3)*": 1, "Al(cyclo[CH2CHCHCHCHCH])(CH3)* + H*": 1}, "adsorption_energy_eV": {"reaction": "Al(CH3)2Cp(g) → Al(CH3)2(Cp)*", "rev-vdW-DF2": -1.44, "r²SCAN+rVV10": -1.59, "optB88-vdW": -1.38, "RPBE": -0.12, "range": "1.47 eV, 130% of their mean size (0.21 eV without RPBE)", "signs": "agree"}, "formation_energy_eV": {"reaction": "Al(solid) + 7 CH4(g) → Al(CH3)2(Cp)* + 8.5 H2(g)", "rev-vdW-DF2": 5.6, "r²SCAN+rVV10": 6.3, "optB88-vdW": 5.47, "RPBE": 7.69, "range": "2.22 eV, 35% of their mean size (0.83 eV without RPBE)", "signs": "agree"}, "desorption": {"about": "Whole, by detailed balance with an ideal gas, assuming that every collision sticks with no barrier, on 15 sites a nm². It may react sooner. The adsorbate's atoms vibrate harmonically on a rigid slab, with imaginary modes and those under 50 cm⁻¹ raised to that, which understates the entropy of what is loosely bound.", "°C": [200, 300, 400], "rev-vdW-DF2_zero_point_change_on_adsorbing_eV": 0.0, "free_energy_of_adsorption_at_10_Pa_eV": {"rev-vdW-DF2": [0.03, 0.33, 0.63], "r²SCAN+rVV10": [-0.11, 0.19, 0.48], "optB88-vdW": [0.09, 0.39, 0.69]}, "log10_rate_constant_per_s": {"rev-vdW-DF2": [4.2, 6.7, 8.5], "r²SCAN+rVV10": [2.7, 5.5, 7.4], "optB88-vdW": [4.9, 7.3, 9.0], "range": [2.2, 1.8, 1.6]}, "unbound_at_this_structure_or_too_weakly_bound_for_a_rate_in": ["RPBE"]}, "in_rev-vdW-DF2": {"bonded": "Al to 2 Al and 1 Zr; C to 1 Al (×2)", "bonds_to_the_slab_Å": {"Al1–Al(s)": [2.6, 2.6], "Al1–Zr(s)": [2.9], "C2–Al(s)": [2.28], "C6–Al(s)": [2.24]}, "own_bonds_Å": {"Al1–C2": 2.18, "Al1–C6": 2.21, "Al1–C10": 2.1, "C10–C12": 1.45, "C12–C14": 1.39, "C14–C16": 1.44, "C10–C18": 1.45, "C16–C18": 1.39}, "bader_charge_e": -1.17, "bader_charges_e": {"Al1": 1.21, "C2": -0.84, "C6": -0.84, "C10": -0.48, "C12": -0.09, "C14": -0.14, "C16": -0.16, "C18": -0.1}, "work_function_eV": {"clean": 4.21, "with_it": 3.71}, "d_band_centre_of_the_bonded_atoms_when_clean_eV": 1.24, "largest_move_of_a_slab_atom_Å": 0.12, "wavenumbers_cm-1": "43 64 78 105 126 134 155 168 172 187 195 228 243 285 372 385 400 499 541 574 622 633 656 734 756 772 816 826 866 884 970 986 1038 1059 1101 1179 1203 1229 1304 1371 1378 1385 1397 1397 1407 1467 2902 2906 2942 2951 2996 3001 3038 3102 3110 3119 3125", "structure_Å": "Al1 0.00 0.00 1.42; C2 1.98 0.33 2.26; H3 2.12 1.42 2.38; H4 1.61 -0.07 3.22; H5 2.99 -0.11 2.21; C6 -0.21 -2.04 2.25; H7 0.16 -3.07 2.16; H8 0.33 -1.68 3.15; H9 -1.28 -2.12 2.49; C10 -1.07 0.93 2.96; H11 -0.59 0.40 3.78; C12 -0.85 2.36 2.76; H13 0.09 2.88 2.95; C14 -2.02 2.93 2.29; H15 -2.18 3.99 2.07; C16 -3.04 1.91 2.23; H17 -4.08 2.08 1.99; C18 -2.48 0.71 2.67; H19 -3.01 -0.23 2.79; Zr(s) -0.32 0.31 -1.45; Al(s) 2.21 -0.13 0.04; Al(s) 0.18 -2.20 0.05"}, "doubts": ["Some of these results are doubtful; see the notes after them."], "notes_on_the_results": {"doubts": ["In DFT 4 of its 5 starts didn't stay whole, and the lowest of those became Al(CH3)* + (Cp)* + CH3*, so this minimum may be a high and short-lived one, whose energy is no guide to how strongly the face binds it."]}, "run_times": ["a search for a fragment's poses with the learned potential PET-MAD (103 atoms): 996 s on 16 vCPUs (AMD EPYC).", "relaxations with a learned potential, and not DFT (103 atoms): 42 s on one shared H100.", "rev-vdW-DF2 relaxation of a slab, 6 runs (84 to 103 atoms): 34 to 459 s each on 16 vCPUs (AMD EPYC, Intel Xeon).", "rev-vdW-DF2 single point on a slab, with a search for lower electronic states, 3 runs (84 to 103 atoms): 63 to 508 s each on 16 vCPUs (AMD EPYC, Intel Xeon).", "r²SCAN+rVV10 single point on a slab, with a search for lower electronic states, 2 runs (84 to 103 atoms): 99 to 187 s each on 16 vCPUs (AMD EPYC, Intel Xeon).", "optB88-vdW single point on a slab, with a search for lower electronic states, 2 runs (84 to 103 atoms): 56 to 92 s each on 16 vCPUs (AMD EPYC, Intel Xeon).", "RPBE single point on a slab, with a search for lower electronic states, 2 runs (84 to 103 atoms): 31 to 75 s each on 16 vCPUs (AMD EPYC, Intel Xeon).", "rev-vdW-DF2 force constants of an adsorbate by finite differences in the DFT code, 4 runs (103 atoms): 324 to 1,488 s each on 16 vCPUs (AMD EPYC, Intel Xeon)."]}